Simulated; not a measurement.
{"formula": "NaSrCrF6", "space_group": "P2_1/c", "property": "phonon spectrum", "method": {"name": "harmonic phonons by finite displacements in r²SCAN+U", "program": "The DFT code for the forces and phonopy 4.13 for the interpolation, with our own scripts for the force constants and sums", "known_error": "In our tests of r²SCAN on magnetic insulators, mostly with a U, the highest optical frequency at Γ, without any longitudinal shift, was typically 1% from the measured one and at worst 35% (17 crystals), and the entropy, which lacks the spins' part, up to 22% too low (4)."}, "notes": ["The force constants are from frozen waves at 8 distinct wavevectors, on a superlattice that is at least 11 Å across.", "The LO–TO splitting is from Born charges and ε∞ found by perturbation theory with PBEsol+U, on the crystal as relaxed in PBEsol+U, with a U of 2.8 eV on Cr, so the longitudinal modes and the highest frequency are less sure than the rest.", "The sums over the modes are given whether or not the crystal survives to each temperature, and leave out anharmonicity, thermal expansion and the spins' part.", "An instability between the calculated wavevectors could be missed, as could a weak one to a uniform strain.", "The Debye temperature is that of a Debye spectrum with the same mean frequency, and can lie far from the usual one, which rests on the sound waves.", "The dispersion's lines are in the reciprocal axes of the conventional cell, and run from Γ up to the wave that doubles the primitive cell. A point with * is interpolated, which is least sure for the lowest branches, and can make a real mode imaginary. At ζ = 0 the longitudinal modes have their shift for that direction. Only the lowest and the highest modes are listed, and … stands for the rest.", "Wavevectors q are in the reciprocal axes of the conventional cell.", "The remaining notes are on the crystal's structure and ground state.", "In our tests on five chlorides and bromides, the gap in r²SCAN with a U was up to 1.5 eV too narrow. We have tested no fluoride, whose gap may be several eV too narrow.", "r²SCAN+U can choose the wrong magnetic order, or give one to a crystal that really has none."], "caution": "Some of these results are doubtful; see the notes after them.", "structure": {"cell": {"a": 5.566, "b": 9.248, "c": 9.6, "beta": 93.34}, "sites": [["Na", "4e", 0.2232, 0.0458, 0.3956], ["Sr", "4e", 0.2648, 0.6728, 0.5106], ["Cr", "4e", 0.2679, 0.0801, 0.7353], ["F", "4e", 0.0326, 0.0225, 0.8621], ["F", "4e", 0.0232, 0.1802, 0.6283], ["F", "4e", 0.1832, 0.5879, 0.124], ["F", "4e", 0.3554, 0.2384, 0.8516], ["F", "4e", 0.4976, 0.6297, 0.8939], ["F", "4e", 0.4946, 0.0257, 0.1517]], "relaxed_in": "r²SCAN+U (U = 1 eV on Cr)", "starting_structure": "a measured one from the Crystallography Open Database"}, "values": {"has_imaginary_modes": null, "highest_frequency_cm-1": 624, "optical_frequencies_at_gamma_cm-1": [39, 44, 45, 51, 56, 62, 64, 77, 78, 80, 84, 86, 89, 96, 99, 100, 108, 111, 116, 118, 121, 130, 132, 134, 134, 143, 144, 152, 154, 154, 158, 164, 164, 168, 174, 175, 178, 178, 179, 196, 199, 201, 201, 208, 216, 220, 226, 227, 227, 234, 235, 237, 240, 242, 243, 249, 254, 255, 268, 269, 272, 280, 285, 286, 286, 292, 297, 300, 305, 305, 307, 308, 312, 313, 320, 321, 321, 334, 345, 348, 350, 438, 441, 444, 448, 453, 457, 462, 463, 510, 515, 516, 521, 523, 537, 539, 544, 544, 552, 553, 564, 564, 580, 596, 624], "frequencies_at_zone_boundary_cm-1": {"q = (0, 0, 1/2)": [22, 22, 45, 45, 50, 50, 58, 58, 66, 66, 70, 70, 82, 82, 89, 89, 94, 94, 103, 103, 113, 113, 121, 121, 134, 134, 137, 137, 140, 140, 155, 155, 163, 163, 168, 168, 173, 173, 177, 177, 193, 193, 199, 199, 207, 207, 210, 210, 225, 225, 227, 227, 234, 234, 236, 236, 245, 245, 251, 251, 257, 257, 272, 272, 284, 284, 285, 285, 295, 295, 300, 300, 308, 308, 313, 313, 319, 319, 322, 322, 338, 338, 350, 350, 438, 438, 447, 447, 450, 450, 475, 475, 511, 511, 523, 523, 525, 525, 539, 539, 554, 554, 564, 564, 591, 591, 623, 623], "q = (0, 1/2, 1/2)": [25, 25, 52, 52, 53, 53, 61, 61, 63, 63, 71, 71, 74, 74, 91, 91, 92, 92, 109, 109, 113, 113, 122, 122, 126, 126, 143, 143, 150, 150, 152, 152, 159, 159, 160, 160, 174, 174, 179, 179, 186, 186, 196, 196, 204, 204, 212, 212, 224, 224, 229, 229, 234, 234, 236, 236, 247, 247, 248, 248, 262, 262, 265, 265, 285, 285, 286, 286, 294, 294, 295, 295, 310, 310, 312, 312, 325, 325, 326, 326, 341, 341, 345, 345, 439, 439, 448, 448, 448, 448, 473, 473, 518, 518, 520, 520, 526, 526, 537, 537, 561, 561, 563, 563, 596, 596, 608, 608], "q = (0, 1/2, 0)": [35, 35, 49, 49, 50, 50, 56, 56, 68, 68, 72, 72, 80, 80, 89, 89, 90, 90, 98, 98, 113, 113, 120, 120, 134, 134, 135, 135, 143, 143, 148, 148, 157, 157, 167, 167, 169, 169, 176, 176, 188, 188, 195, 195, 207, 207, 213, 213, 222, 222, 230, 230, 231, 231, 239, 239, 247, 247, 253, 253, 259, 259, 270, 270, 284, 284, 288, 288, 295, 295, 299, 299, 308, 308, 309, 309, 317, 317, 332, 332, 341, 341, 346, 346, 439, 439, 446, 446, 455, 455, 462, 462, 516, 516, 520, 520, 536, 536, 541, 541, 546, 546, 570, 570, 594, 594, 612, 612], "q = (1/2, 1/2, 0)": [37, 37, 56, 56, 65, 65, 71, 71, 77, 77, 86, 86, 92, 92, 99, 99, 102, 102, 112, 112, 117, 117, 120, 120, 129, 129, 138, 138, 144, 144, 145, 145, 156, 156, 161, 161, 170, 170, 173, 173, 182, 182, 193, 193, 207, 207, 212, 212, 221, 221, 223, 223, 229, 229, 237, 237, 246, 246, 256, 256, 261, 261, 268, 268, 280, 280, 288, 288, 295, 295, 304, 304, 309, 309, 311, 311, 315, 315, 318, 318, 342, 342, 348, 348, 445, 445, 446, 446, 462, 462, 477, 477, 510, 510, 520, 520, 541, 541, 543, 543, 554, 554, 566, 566, 568, 568, 603, 603], "q = (1/2, 0, 0)": [42, 43, 44, 64, 65, 68, 70, 76, 76, 84, 86, 90, 92, 94, 97, 99, 101, 102, 107, 115, 118, 119, 120, 121, 125, 127, 131, 135, 142, 142, 146, 150, 151, 155, 160, 164, 164, 167, 168, 175, 183, 190, 192, 193, 211, 211, 215, 215, 217, 219, 221, 223, 228, 235, 237, 242, 249, 251, 253, 256, 263, 264, 265, 272, 280, 283, 285, 288, 288, 296, 300, 300, 302, 306, 311, 313, 315, 319, 319, 319, 338, 343, 349, 351, 443, 445, 446, 448, 457, 466, 476, 480, 513, 516, 521, 522, 534, 535, 544, 544, 548, 562, 564, 567, 570, 580, 595, 601], "q = (1/2, 1/2, 1/2)": [47, 47, 54, 54, 54, 54, 69, 69, 82, 82, 84, 84, 92, 92, 96, 96, 106, 106, 115, 115, 116, 116, 124, 124, 124, 124, 137, 137, 143, 143, 146, 146, 158, 158, 166, 166, 170, 170, 170, 170, 180, 180, 192, 192, 206, 206, 211, 211, 220, 220, 227, 227, 234, 234, 235, 235, 247, 247, 249, 249, 260, 260, 269, 269, 281, 281, 290, 290, 299, 299, 300, 300, 309, 309, 312, 312, 317, 317, 318, 318, 344, 344, 345, 345, 448, 448, 453, 453, 466, 466, 466, 466, 509, 509, 522, 522, 530, 530, 540, 540, 557, 557, 565, 565, 586, 586, 593, 593], "q = (1/2, 0, 1/2)": [52, 52, 52, 52, 57, 57, 74, 74, 76, 76, 89, 89, 93, 93, 98, 98, 108, 108, 110, 110, 118, 118, 122, 122, 129, 129, 132, 132, 140, 140, 144, 144, 157, 157, 165, 165, 166, 166, 173, 173, 184, 184, 189, 189, 208, 208, 212, 212, 218, 218, 226, 226, 233, 233, 245, 245, 248, 248, 249, 249, 260, 260, 268, 268, 282, 282, 290, 290, 293, 293, 301, 301, 308, 308, 312, 312, 313, 313, 320, 320, 343, 343, 347, 347, 447, 447, 454, 454, 461, 461, 468, 468, 511, 511, 524, 524, 532, 532, 540, 540, 565, 565, 567, 567, 578, 578, 591, 591]}, "dispersion_cm-1": {"(ζ, 0, 0)": {"ζ = 0": [0, 0, 0, 39, 44, 45, 51, 56, 62, 65, 77, 79, 80, 85, 86, 89, 96, "…", 564, 580, 596, 610, 624], "ζ = 1/4*": [22, 41, 47, 49, 62, 62, 69, 70, 74, 75, 81, 82, 86, 88, 92, "…", 565, 565, 574, 590, 603, 608], "ζ = 1/2": [42, 43, 44, 64, 65, 68, 70, 76, 76, 83, 86, 90, 92, 94, 97, "…", 567, 570, 580, 595, 601]}, "(0, ζ, 0)": {"ζ = 0": [0, 0, 0, 39, 44, 45, 51, 56, 62, 65, 77, 78, 80, 84, 86, 91, 96, "…", 564, 580, 596, 617, 624], "ζ = 1/4*": [22, 27, 38, 43, 46, 49, 51, 56, 63, 67, 72, 77, 77, 83, 87, 88, "…", 571, 576, 602, 616, 616], "ζ = 1/2": [35, 35, 49, 49, 50, 50, 56, 56, 68, 68, 72, 72, 80, 80, 89, 89, 90, 90, 98, 98, 113, 113, 120, 120, 134, 134, 135, 135, 143, 143, "…", 541, 541, 546, 546, 570, 570, 594, 594, 612, 612]}, "(0, 0, ζ)": {"ζ = 0": [0, 0, 0, 39, 44, 45, 55, 56, 62, 65, 77, 79, 80, 86, 89, 96, 97, "…", 564, 580, 596, 619, 624], "ζ = 1/4*": [21, 22, 35, 37, 39, 51, 54, 61, 64, 67, 69, 76, 78, 81, 88, "…", 564, 564, 584, 595, 621, 624], "ζ = 1/2": [22, 22, 45, 45, 50, 50, 58, 58, 66, 66, 70, 70, 82, 82, 89, 89, 94, 94, 103, 103, 113, 113, 121, 121, 134, 134, 137, 137, 140, 140, "…", 539, 539, 554, 554, 564, 564, 591, 591, 623, 623]}}, "density_of_states": {"bin_width_cm-1": 40, "percent_of_modes": [1, 9, 11, 11, 9, 11, 8, 13, 5, 0, 0, 7, 2, 7, 5, 1]}, "mean_frequency_cm-1": 265, "mean_frequency_by_element_cm-1": {"Na": 173, "Sr": 137, "Cr": 349, "F": 287}, "debye_temperature_of_the_mean_frequency_K": 508, "widest_gap_cm-1": 84, "branch_groups": [{"branches": 64, "range_cm-1": [0, 273], "kinetic_energy_percent": {"F": 58, "Sr": 18, "Na": 16}}, {"branches": 20, "range_cm-1": [279, 353], "kinetic_energy_percent": {"F": 81}}, {"branches": 8, "range_cm-1": [437, 482], "kinetic_energy_percent": {"F": 94}}, {"branches": 16, "range_cm-1": [505, 624], "kinetic_energy_percent": {"F": 68, "Cr": 31}}], "zero_point_energy_meV_per_atom": 49.3, "vibrational_free_energy_meV_per_atom": {"50 K": 49, "100 K": 46, "200 K": 32, "298 K": 9, "600 K": -100, "1000 K": -302}, "vibrational_entropy_J_per_K_mol_atoms": {"50 K": 2.7, "100 K": 8.1, "200 K": 18.3, "298 K": 26.2, "600 K": 42.1, "1000 K": 54.5}, "isochoric_heat_capacity_J_per_K_mol_atoms": {"50 K": 4.9, "100 K": 11.1, "200 K": 18.2, "298 K": 21.2, "600 K": 23.9, "1000 K": 24.5}, "isochoric_specific_heat_at_298_K_J_per_g_K": 0.69, "mean_on_site_force_constant_N_per_m": {"Na": 53, "Sr": 117, "Cr": 488, "F": 119}, "rms_displacement_along_one_axis_at_298_K_Å": null, "rms_displacement_along_one_axis_at_0_K_Å": null, "rms_displacement_by_axis_at_298_K_Å": null}, "ground_state": {"method": "r²SCAN+U", "program": "dft", "energy_above_hull_meV_per_atom": 0, "magnetic_order": "ferromagnetic", "kind_of_order_is_decided_in_this_method": false}, "notes_on_the_results": {"notes": ["The optical frequencies at Γ are without the shift of the longitudinal modes, which takes none above the highest.", "The zone's boundary is listed only where a wave doubles the cell. The softest mode there has 69% of its kinetic energy on F, 17% on Na and 11% on Sr. F moves furthest.", "A mode at Γ or on the zone's boundary is too soft, beside the calculation's noise, to be sure of its frequency or that it's real, so the displacements are unsettled and may be far off, and the sums at 50 to 200 K are less sure than the rest.", "The forces are those of its calculated ferromagnetic order at 0 K.", "The remaining notes are on the crystal's structure and ground state.", "The magnetic order is undecided, since the lowest states are too close to rank with confidence.", "The gap depends on the order: in r²SCAN+U and on the same k-points, another state, with opposed spins and no net moment, has a gap that is 0.08 eV wider."]}, "run_times": {"this_property": ["r²SCAN+U single point, 247 runs (spin-polarised): from 22 s (36 atoms, 32 k-points) to 2.7 min (72 atoms, 16 k-points) on 16 vCPUs, summing to 4.1 h.", "PBEsol+U single point, 2 runs (36 atoms, spin-polarised): 16 s (24 k-points) and 35 s (90 k-points) on 16 vCPUs (AMD EPYC).", "PBEsol+U relaxation (36 atoms, 24 k-points, spin-polarised, 5 steps): 19 s on 16 vCPUs (AMD EPYC).", "PBEsol+U single point with band energies, 2 runs (36 atoms, 90 k-points, spin-polarised): 48 s (bands at 26 k-points) and 76 s (bands at 79 k-points) on 16 vCPUs (AMD EPYC).", "PBEsol+U DFPT permittivity and Born charges with their ground state (36 atoms, 24 k-points, further k-points of its own for the field's response, spin-polarised): 2.5 min on 16 vCPUs (Intel Xeon).", "phonopy, phonon spectrum and thermal properties from given force constants (36 atoms): 23 s on 4 vCPUs (Intel Xeon).", "phonopy, phonon density of states from given force constants (36 atoms): 3 s on 4 vCPUs (Intel Xeon).", "phonopy, phonon dispersion from given force constants (36 atoms): 2 s on 4 vCPUs (Intel Xeon).", "Together these used 66 vCPU-hours."]}}